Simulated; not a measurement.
{"title": "The binding of Al–P pairs in Cu", "host": {"structure": "face-centred cubic", "space_group": "Fm-3m (225)", "sites_in_the_supercell": 108, "its_shortest_side_Å": 10.7}, "method": "Plane-wave PAW DFT in VASP 6.6.1, at 0 K and with no zero-point energy, in one periodic supercell of the ideal crystal. The learned potential PET-MAD proposed starts, and r²SCAN relaxed them. PBEsol and RPBE are single points on those structures, scaled to each one's own volume, and might themselves prefer others. All three share r²SCAN's corrections for a denser k-mesh and for elastic images. Relaxations were at a fixed lattice, at 420 eV on a 2×2×2 shifted mesh. The pairs' began shaken, and any symmetry that they nearly ended with was then made exact. The guests' values are from final single points at 500 eV, on a 4×4×4 shifted mesh, with Gaussian smearing of 0.2 eV extrapolated to none. The denser mesh is 6×6×6 shifted, with r²SCAN's density held, so VASP warns of its stress and forces, which aren't used. The potential relaxed 16 placings of the pair, and r²SCAN 3 of those: the nearest few, and the potential's lowest. So a lower form, or a bound one further apart, can have been missed. Sites are compared without the correction for images, with a replaced atom going to the bulk. No run with a guest had spin.", "definitions": "A binding energy is the total energy of the two lone guests' cells, less that of the pair's cell and the perfect one, so it's positive where they attract. It's corrected for each cell's elastic energy with its periodic images, by point dipoles in an anisotropic continuum, from r²SCAN's stresses and stiffness in all three methods. Each guest is on the site that r²SCAN found lowest for it alone, of those listed as tried, and may shift in a pair. Only the lowest place of each sort is given, and another, such as a second kind of void, can lie within 0.03 eV. The host lacks only the atoms that the guests replace. No further vacancy, antisite or third guest takes part, and nothing precipitates, though any of those may lie far lower. Spins are collinear, with no spin–orbit coupling. A relaxation volume is that by which the free crystal would swell, and a moment is that in the atom's own sphere. A guest's neighbours are the host's atoms up to 0.35 Å beyond its nearest. A lone guest's offset of under 0.1 Å from its site may only be left from a shaken start.", "lab_check": "Pairs of two substitutional guests narrowly missed one of our marks against measurements. For five first-neighbour pairs of In in Cu and Ag, measured by perturbed angular correlation (tabulated by Baumvol et al., Phys. Rev. B 22, 5115), r²SCAN's mean error is 0.032 eV, or 29% of their mean binding, where the mark was 30%. But its mean error in their differences is 78% of the mean difference, where the mark was 70%. The sign is right in those five, and in five of six others of In in Ag (measured by Sternik and Królas). The sixth, In–Mn, attracts in the lab, while r²SCAN finds next to no binding. No other host, and no non-metal guest, was checked.", "known_errors": "The cell's size is probably the largest error. Going from 108 to 256 atoms moved r²SCAN's binding energy of the closest pair by 0.004 eV (2%) for Al–Al in Cu and 0.005 (10%) for Cu–Cu in Al, but by 0.08 (48%) for Ti–O in Al, whose greatest fell by 0.06 (60%). So one of under about 0.1 eV may be the cell's, even where the methods agree. Relaxing at the coarser settings can leave 0.02 eV, which is 20% of a weak binding of 0.1 eV. In five cases, denser meshes moved r²SCAN's by up to 0.024 eV (at most 14% of a case's largest), and the other two methods', with the shared correction, by up to 0.04 (at most 42%). In two, a higher cutoff with harder datasets moved them by up to 0.008 eV (5%). Those tests moved a lone guest's relaxation volume by up to 1.3 Å³ (20%). A harder search with the same potential, from another seed, found no lower pair in 6 of 6 cases. All these tests were in Al or Cu, but for one of the self-consistent mesh in Mo. Halving the smearing moves a binding energy by 0.005 eV on average (5% of a weak one), and by up to 0.025. No second code has repeated these values.", "host's_volume_per_atom_Å³": {"r²SCAN": 11.39, "PBEsol": 11.31, "RPBE": 12.41}, "lone_guests_in_r²SCAN": {"Al": {"site": "in place of Cu", "neighbours_Å": "12 Cu at 2.54", "off_its_site_Å": 0.0, "Bader_charge": 1.76, "relaxation_volume_Å³": 2.5, "principal_elastic_dipoles_eV": [2.5, 2.5, 2.5]}, "P": {"site": "in place of Cu", "other_sites_tried_eV_above_it": {"between the sites": 2.35}, "neighbours_Å": "12 Cu at 2.53", "off_its_site_Å": 0.0, "Bader_charge": -0.57, "relaxation_volume_Å³": 1.1, "principal_elastic_dipoles_eV": [1.2, 1.2, 1.2]}}, "pairs": [{"distance_Å": 2.71, "binding_energy_eV": {"r²SCAN": -0.132, "PBEsol": -0.12, "RPBE": -0.065}, "of_which_the_corrections_eV": {"for_images": 0.002, "to_the_densest_mesh": 0.044}, "r²SCAN": {"their_sites'_distance_Å": 2.53, "shared_neighbours": 4, "change_in_relaxation_volume_Å³": 0.4, "host's_largest_move_Å": 0.04, "Al": {"neighbours_Å": "1 Cu at 2.51, 4 Cu at 2.52, 6 Cu at 2.56", "off_its_site_Å": 0.06, "Bader_charge": 1.76}, "P": {"neighbours_Å": "1 Cu at 2.43, 4 Cu at 2.48, 2 Cu at 2.55, 4 Cu at 2.59", "off_its_site_Å": 0.12, "Bader_charge": -0.68}}}, {"distance_Å": 3.65, "binding_energy_eV": {"r²SCAN": -0.036, "PBEsol": -0.036, "RPBE": -0.004}, "of_which_the_corrections_eV": {"for_images": 0.001, "to_the_densest_mesh": 0.037}, "r²SCAN": {"their_sites'_distance_Å": 3.57, "shared_neighbours": 4, "change_in_relaxation_volume_Å³": 0.2, "host's_largest_move_Å": 0.03, "Al": {"neighbours_Å": "4 Cu at 2.53, 4 Cu at 2.54, 4 Cu at 2.57", "off_its_site_Å": 0.05, "Bader_charge": 1.74}, "P": {"neighbours_Å": "4 Cu at 2.51, 4 Cu at 2.53, 4 Cu at 2.55", "off_its_site_Å": 0.04, "Bader_charge": -0.57}}}, {"distance_Å": 4.4, "binding_energy_eV": {"r²SCAN": -0.004, "PBEsol": -0.007, "RPBE": 0.013}, "of_which_the_corrections_eV": {"for_images": 0.001, "to_the_densest_mesh": 0.028}, "r²SCAN": {"their_sites'_distance_Å": 4.37, "shared_neighbours": 2, "change_in_relaxation_volume_Å³": 0.1, "host's_largest_move_Å": 0.04, "Al": {"neighbours_Å": "3 Cu at 2.53, 4 Cu at 2.54, 5 Cu at 2.55", "off_its_site_Å": 0.02, "Bader_charge": 1.76}, "P": {"neighbours_Å": "1 Cu at 2.51, 2 Cu at 2.52, 8 Cu at 2.53, 1 Cu at 2.54", "off_its_site_Å": 0.02, "Bader_charge": -0.57}}}], "greatest_binding_energy_of_these_eV": {"r²SCAN": -0.004, "PBEsol": -0.007, "RPBE": 0.013}, "the_methods'_agreement": {"the_closest_form": "repels in r²SCAN, PBEsol and RPBE", "each_method's_lowest_form": "is within 0.02 eV of no binding in r²SCAN, PBEsol and RPBE", "methods_that_prefer_another_form_than_r²SCAN's_by_over_0.02_eV": "none"}, "atoms_near_r²SCAN's_lowest_pair_Å": "Al 0.00 0.00 0.00; P 1.81 1.81 -3.58; Cu 3.58 3.58 -3.58; Cu 1.80 3.59 -5.37; Cu 3.59 1.80 -5.37; Cu 1.80 3.59 -1.79; Cu 3.59 1.80 -1.79; Cu 0.01 3.59 -3.58; Cu 3.59 0.01 -3.58; Cu 1.81 0.01 -1.80; Cu 0.01 1.81 -1.80; Cu -1.79 -1.79 0.00; Cu 1.80 0.01 -5.37; Cu 0.01 1.80 -5.37; Cu -1.79 0.01 1.79; Cu 0.01 -1.79 1.79; Cu -1.79 0.01 -1.80; Cu 0.01 -1.79 -1.80; Cu -1.79 1.81 0.00; Cu 1.81 -1.79 0.00; Cu 0.01 0.01 -3.59; Cu 1.81 0.00 1.79; Cu 0.00 1.81 1.79; Cu 1.81 1.81 0.03", "doubts": ["Some of these results are doubtful; see the notes after them."], "notes_on_the_results": {"doubts": ["At 3.65 and 4.40 Å, the correction to the densest mesh is over half the size of r²SCAN's binding energy, and a denser one could change it again. The methods share that correction, so their agreement doesn't test it."]}, "run_times": ["a reference's energy against its size, by r²SCAN in VASP (1 atoms): 138 s on 32 vCPUs (AMD EPYC).", "a reference's energy against its size, by PBEsol in VASP (1 atoms): 50 s on 32 vCPUs (AMD EPYC).", "a reference's energy against its size, by RPBE in VASP (1 atoms): 55 s on 32 vCPUs (AMD EPYC).", "a relaxation by r²SCAN at the quick settings, in VASP, 12 runs (108 to 109 atoms): 539 to 5,994 s each on 32 vCPUs (AMD EPYC, Intel Xeon).", "the strained host, for its stiffness, by r²SCAN in VASP, 6 runs (1 atoms): 391 to 592 s each on 32 vCPUs (AMD EPYC).", "tests of the perfect cell for a distortion and a moment, by r²SCAN in VASP (108 atoms): 4,659 s on 32 vCPUs (AMD EPYC).", "a single point by r²SCAN at the final settings, and on a denser mesh with its density held, in VASP, 8 runs (108 to 109 atoms): 1,331 to 8,713 s each on 32 vCPUs (AMD EPYC, Intel Xeon).", "a search with the learned potential PET-MAD, 5 runs: 32 to 179 s each on 8 vCPUs (AMD EPYC, Intel Xeon).", "a single point by PBEsol at the final settings, in VASP, 6 runs (108 atoms): 366 to 2,402 s each on 32 vCPUs (AMD EPYC, Intel Xeon).", "a single point by RPBE at the final settings, in VASP, 6 runs (108 atoms): 449 to 3,242 s each on 32 vCPUs (AMD EPYC, Intel Xeon)."]}